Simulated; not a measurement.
{"formula": "S", "space_group": "P2_12_12_1", "property": "Bader charges", "method": {"name": "r²SCAN+rVV10, with Bader's analysis of the density", "program": "our DFT code", "known_error": "In our tests on over 100 crystals, our DFT code's and VASP's mean charges of an element differed by 0.01 e in the median, and by about 0.3 e at most, in perchlorates, where our DFT code's match a calculation with all the electrons."}, "notes": ["A Bader charge is not an oxidation state: in a salt it's usually smaller, and in an alloy it also counts how the atoms share the space.", "Our own script averages the atoms' charges, and gives any maximum of the density on a bond between two like atoms of a non-metal or metalloid to those atoms.", "The remaining notes are on the crystal's structure and ground state.", "A crystal with this formula and space group has been made, but this one began from another, predicted structure, and needn't have the same arrangement of atoms.", "Another structure of this formula, a measured one (COD 9011362) in space group Fddd, made of separate S₈ molecules, lies 29 meV per atom below the crystal.", "The gap in r²SCAN+rVV10 is typically 20 to 30% too narrow, by our tests."], "caution": "The crystal's structure or ground state is in some doubt; see the notes after the results.", "structure": {"cell": {"a": 7.056, "b": 6.782, "c": 8.197}, "sites": [["S", "4a", 0.0083, 0.156, 0.0868], ["S", "4a", 0.2372, 0.576, 0.3041], ["S", "4a", 0.2883, 0.7686, 0.1086], ["S", "4a", 0.2505, 0.0458, 0.2005]], "relaxed_in": "r²SCAN+rVV10", "starting_structure": "a calculated one from the Alexandria database"}, "values": {"mean_charges_e": {"S": 0.0}, "mean_basin_volumes_Å3": {"S": 24.5}}, "ground_state": {"method": "r²SCAN+rVV10", "program": "our DFT code", "energy_above_hull_meV_per_atom": 29, "magnetic_order": "none"}, "notes_on_the_results": {"notes": ["The remaining notes are on the crystal's structure and ground state.", "The crystal's relaxation moved far from the starting structure."]}, "run_times": {"this_property": ["Our DFT code, r²SCAN+rVV10 single point with Bader charges (16 atoms, 96 k-points): 31 s on 4 vCPUs (AMD EPYC)."]}}